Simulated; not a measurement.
{"formula": "ScSiTe3", "space_group": "P-31m", "property": "point defect", "of": {"defect": "Si vacancy"}, "method": {"name": "r²SCAN+rVV10 supercell at one k-point, searched from several starting structures in PBEsol, corrected for its size, and set against HSE06's band edges", "program": "VASP 6.6.1, with our DFT code for the band edges and the permittivity, and pydefect 0.10.1 for the correction", "known_error": "This sort of defect wasn't checked systematically, but donors' levels deeper than 0.1 eV were 0.4 eV from measured ones on average, and anion vacancies' 0.6 eV; formation energies were 0.5 eV off for Schottky and Frenkel pairs, nearly all in halides, and a like calculation of neutral oxygen vacancies was 0.8 eV off."}, "notes": ["Charges from +2 to −2 were calculated, in a supercell of 50 atoms whose images lie 10.0 Å apart. There, at one mean-value k-point, away from Γ, VASP relaxed 18 defect structures with PBEsol, and then, with r²SCAN+rVV10, the best at each charge that the defect held. A relaxation stops, often at its first step in the second functional, once it is predicted to gain under 4 meV more in the first or 8 meV in the second, and that gain is counted. One that runs out of steps may have up to 50 meV left. The size correction (after Kumagai and Oba) uses a static permittivity of 7.0 to 15.7 by axis.", "Two or more of the vacancy's holes can bond the anions around it in many ways, and the search began from few of those. In our tests on cations' vacancies a wider one lowered some states by over 1 eV, and changed the stable charges of 25 of 38, mostly by adding a positive one low in the gap. So at the charges that hold that many holes the energy may be too high, and a stable charge or a level may be missing or wrong.", "The remaining notes are on the crystal's structure and ground state.", "Without spin–orbit coupling, a narrow gap in r²SCAN+rVV10 of a compound of Sb, Te, Hg or Tl can be too wide as well as too narrow.", "With spin–orbit coupling a gap in r²SCAN+rVV10 is usually too narrow, so it needn't be nearer the real one than the gap without."], "caution": "Some of these results are doubtful; see the notes after them.", "structure": {"cell": {"a": 7.023, "c": 7.161}, "sites": [["Sc", "2c", "1/3", "2/3", 0], ["Si", "2e", 0, 0, 0.1596], ["Te", "6k", 0.3433, 0, 0.2591]], "relaxed_in": "r²SCAN+rVV10", "starting_structure": "a guess, made by putting other elements into another crystal's structure, and relaxing or resizing it with learned potentials"}, "values": {"host_band_gap_eV": 1.24, "stable_charges": [2, 1, 0, -2], "further_charges_may_be_stable": true, "transition_levels": [{"charges": "+2/+1", "above_valence_band_eV": 0.25, "below_conduction_band_eV": 0.99}, {"charges": "+1/0", "above_valence_band_eV": 0.47, "below_conduction_band_eV": 0.77}, {"charges": "0/-2", "above_valence_band_eV": 0.67, "below_conduction_band_eV": 0.57}], "formation_energy_with_fermi_level_at_valence_band_top_eV": {"+2": 1.04, "+1": 1.29, "0": 1.76, "-1": 2.46, "-2": 3.11}, "formation_energy_with_fermi_level_in_mid_gap_eV": 1.76, "growth_for_these_energies": {"favours_the_defect": "most", "chemical_potentials_from_elements_at_0_K_eV": {"Si": -0.41}, "in_equilibrium_with": ["elemental Te", "solid Sc₂Te₃ from the Materials Project"]}, "opposite_growth": {"chemical_potentials_from_elements_at_0_K_eV": {"Si": 0.0}, "in_equilibrium_with": ["elemental Si"], "adds_to_formation_energy_eV": 0.41}, "unpaired_electrons": {"+2": 0, "+1": 1, "0": 0, "-2": 0}, "capture_of_a_carrier": {"charge_before": -2, "captures": "hole", "zero_phonon_line_eV": 0.65, "relaxation_energy_eV": 0.1, "mean_phonon_energy_meV": null, "huang_rhys_factor": null, "classical_barrier_to_nonradiative_capture_eV": null, "emission_peak_if_radiative_eV": 0.55, "emission_width_at_300_K_eV": 0.17}}, "ground_state": {"method": "r²SCAN+rVV10", "program": "our DFT code", "energy_above_hull_meV_per_atom": 0, "magnetic_order": "none"}, "notes_on_the_results": {"notes": ["Aligned by the mean electrostatic potential, HSE06's valence-band top lies 0.22 eV below r²SCAN+rVV10's, and its conduction-band bottom 0.20 eV above r²SCAN+rVV10's, whose gap is 0.82 eV with the supercell's settings. These values leave out spin–orbit coupling, which narrows the ground state's gap by 0.24 eV. Unless it is said below, a deep level stays put while those edges move, so its depth changes by that edge's shift.", "The level (0/−2) takes more than one electron at once, but there the charge −1 lies 0.03 eV higher, so near that a negative U isn't shown.", "At a charge of 0, one Te atom nearby moves 1.3 Å towards the site, and then has 1 Si at 2.61 Å, 1 Te at 2.84 Å and 2 Sc at 2.95 to 3.03 Å, and 4 atoms have between them formed 1 Si–Te bond of 2.51 Å and 1 Te–Te bond of 2.84 Å. At a charge of +1, with one unpaired electron and 52% of the atoms' spin on one Te, one Te atom nearby moves 1.6 Å towards the site, and then has 1 Si at 2.59 Å, 1 Te at 2.83 Å and 2 Sc at 3.01 to 3.05 Å, and 4 atoms have between them formed 1 Si–Te bond of 2.50 Å and 1 Te–Te bond of 2.83 Å. At a charge of +2, one Te atom nearby moves 2.2 Å towards the site, and then has 1 Si at 2.57 Å, 1 Te at 2.80 Å and 2 Sc at 3.05 to 3.12 Å, and 6 atoms have between them formed 1 Si–Te bond of 2.49 Å and 3 Te–Te bonds of 2.80 to 3.28 Å. At a charge of −2, its nearest Si (at first 2.29 Å away) moves about 0.3 Å inwards, and its 3 nearest Te (at first 2.51 Å away) move by up to 0.1 Å outwards and 0.7 Å inwards, and one Si and one Te have formed a bond of 2.57 Å.", "At a charge of −2 the defect can capture a hole from the valence-band top, which frees 0.65 eV. The atoms then move, by 1.5 amu^½ Å in mass-weighted distance, and give 0.10 eV to phonons, so the emission peaks at 0.55 eV. Of that relaxation, 0.03 eV is the correction for the cell's size, mostly for the ions' polarisation beyond it. The motion and its forces are only those within the cell. They relax too little within the cell for the phonons' energy to be told from noise, but by a classical estimate the band is 0.17 eV wide at half its height at 300 K. As it came, that energy is 25 meV, for a Huang–Rhys factor of 3.8, which is only for information. The two states' parabolas cross 0.77 eV up, which is the classical barrier to capture without light. Any error in HSE06's gap passes into these energies. This capture is at the level (−1/−2), 0.65 eV above the valence-band top and 0.59 eV below the conduction-band bottom. That isn't among the levels above, since the state at a charge of −1 misses being stable by 0.03 eV where it comes nearest. In that state, with one unpaired electron and 48% of the atoms' spin on two Te, its nearest Si (at first 2.29 Å away) moves about 0.25 Å inwards, and its 3 nearest Te (at first 2.51 Å away) move by up to 0.1 Å outwards and 0.7 Å inwards, and one Si and one Te have formed a bond of 2.56 Å. With so little relaxation the barrier can't be told from noise either. In our tests in GaN, this method's emission peaks were 0.15 to 0.9 eV too low.", "That near the valence-band top, and at so high a charge, (+2/+1) may not lie in the gap at all, given the error of the correction for the cell's size.", "The charge +1 is stable by only 0.11 eV, which is within this method's error, so it may not be stable at all. Only the nearest neighbours are listed, so longer bonds may be left out."]}, "run_times": {"this_property": ["Our DFT code, r²SCAN single point, 2 runs (10 atoms): 10 s (150 k-points) and 14 s (4×4×4 k-mesh) on 4 vCPUs.", "Our DFT code, r²SCAN single point with band energies (10 atoms, 81 k-points, bands at 66 k-points): 8 s on 16 vCPUs (AMD EPYC).", "Our DFT code, r²SCAN single point with band energies, 4 runs (10 atoms): from 11 s (4×4×4 k-mesh, bands at 4 k-points) to 22 s (81 k-points, bands at 35 k-points) on 4 vCPUs, summing to 62 s.", "Our DFT code, HSE06 single point with band energies (10 atoms, 4×4×4 k-mesh, bands at 4 k-points): 1.7 min on 16 vCPUs (AMD EPYC).", "Our DFT code, r²SCAN DFPT Γ-point phonons, permittivity and Born charges with their ground state (10 atoms, 81 k-points, further k-points of its own for the field's response): 59 s on 16 vCPUs (AMD EPYC).", "pydefect, finite-size charge corrections, 20 runs: 2 to 3 s each on 4 vCPUs, summing to 47 s.", "Its runs, timed or not, include those on the perfect crystal, and any on an element, but not those behind its hull of competing phases."]}}